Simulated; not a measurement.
{"formula": "RbFeS2", "space_group": "C2/c", "property": "relaxed structure and formation energy", "method": {"name": "r²SCAN+rVV10", "program": "dft", "known_error": "On compounds with a large volume per atom in our tests, it missed measured formation enthalpies by 0.06 eV per atom and volumes by 1.7% on average. Its competing phases and elements may have used one too. Put on one zero, their energies agreed within 0.13 meV per atom in nine of ten, but about one magnetic run in fifty ended in another state."}, "notes": ["A learned potential took the relaxation's first steps, and DFT finished it. No distortion of lower symmetry was looked for, except any that an order of spins or orbitals brings, so the crystal may be unstable against one.", "The hull is built from a list of measured and predicted phases of these elements, in the same method. Most of those were relaxed by a learned potential and then loosely by DFT, which in a few left the potential's cell as it was.", "In our tests the cohesive energies of 22 transition metals missed by 0.4 eV per atom on average, and a compound carries its elements' errors in proportion.", "The formation energy is relative to bcc Rb, ferromagnetic bcc Fe and orthorhombic S₈.", "Without a U, the gap in r²SCAN+rVV10 of a compound with moments on an open d shell can be several times too narrow.", "r²SCAN+rVV10 can choose the wrong magnetic order, or give one to a crystal that really has none."], "structure": {"cell": {"a": 7.14, "b": 11.604, "c": 5.44, "beta": 112.36}, "sites": [["Rb", "4e", 0, 0.1442, 0.25], ["Fe", "4e", 0, 0.5026, 0.25], ["S", "8f", 0.191, 0.3935, 0.0997]], "relaxed_in": "r²SCAN+rVV10", "before_relaxation": {"source": "a calculated one from the Materials Project", "space_group": "C2/c", "cell": {"a": 7.342, "b": 11.438, "c": 5.386, "beta": 111.28}, "sites": [["Rb", "4e", 0, 0.1438, 0.25], ["Fe", "4e", 0, 0.5041, 0.25], ["S", "8f", 0.1897, 0.3979, 0.0998]]}}, "values": {"formation_energy_eV_per_atom": -1.055, "energy_above_hull_meV_per_atom": 0, "cohesive_energy_eV_per_atom": 4.03, "band_gap_eV": 1.26, "gap_is_direct": false, "least_direct_gap_eV": 1.48, "density_g_per_cm3": 3.27, "volume_Å3_per_atom": 26.05, "magnetic_order": "antiferromagnetic", "kind_of_order_is_decided_in_this_method": true, "net_moment_μB_per_formula_unit": 0.0, "dimensions_of_bonding": 3, "is_polar": false, "nearest_neighbours_Å": {"Fe–S": 2.23, "Rb–S": 3.41}, "neighbours": {"Rb": "8 S at 3.41 to 3.55 Å", "Fe": "4 S at 2.23 Å and 2 Fe at 2.72 Å [FeS₄ tetrahedron, angles 105 to 114°]", "S": "2 Fe at 2.23 Å (75° apart) and 4 Rb at 3.41 to 3.55 Å"}, "shortest_distances_of_other_pairs_Å": {"Rb–Fe": 3.93}, "lowest_mixture_of_other_formulas": [{"formula": "Rb4Fe2S5", "space_group": "P-1", "share_of_atoms": 0.55, "formation_energy_eV_per_atom": -1.143, "structure_is_from": "the Materials Project"}, {"formula": "RbFe2S3", "space_group": "Cmcm", "share_of_atoms": 0.3, "formation_energy_eV_per_atom": -0.923, "structure_is_from": "the Materials Project"}, {"formula": "FeS2", "space_group": "Pnnm", "share_of_atoms": 0.15, "formation_energy_eV_per_atom": -0.57, "structure_is_from": "the Materials Project"}], "energy_above_that_mixture_meV_per_atom": -63}, "measured": ["The measured magnetic order is antiferromagnetic, at low temperature (quoted by Seidov et al., Physical Review B, 2016).", "The measured ordered moment of its Fe atoms is 1.83 μB (quoted by Seidov et al., Physical Review B, 2016).", "The measured Néel temperature is 188 K (quoted by Seidov et al., Physical Review B, 2016).", "The measured top of the magnon band is about 203 meV, at 4 K, by inelastic neutron scattering, on a powder (Li et al., Physical Review B, 2021).", "The measured quadrupole splitting of its Fe atoms is 0.45 mm/s, at room temperature, by Mössbauer spectroscopy, on a polycrystal (Taft et al., Revista Mexicana de Física, 1976).", "A real order can be non-collinear, or repeat over a longer distance than any of the few arrangements that are calculated.", "An ordered moment that is measured by neutrons includes the orbital part, and in an antiferromagnet is lowered by zero-point fluctuations of the spins, while a calculated one is the spin within a sphere.", "Measured: density 3.21 g/cm³ (X-ray density, X-ray diffraction)."], "notes_on_the_results": {"notes": ["Through its 4 S, Fe shares edges with 2 Fe. That count leaves out Rb.", "The FeS₂ in the mixture lies 7 meV per atom below its usual form, which is in space group Pa-3 (COD 7700358).", "Another structure of this formula, one from the Materials Project in space group Immm, lies 8 meV per atom above the crystal.", "The relaxed crystal is itself among the listed phases, one from the Materials Project, and the Materials Project or the COD lists a sample in its space group.", "The band gap is indirect, from the zone-boundary point k = (0, 0, 0.5) to the zone-boundary point k = (0, 1, 0). The least direct gap lies at the zone-boundary point k = (0, 0, 0.5). Here k is in the reciprocal axes of the conventional cell."]}, "run_times": {"relaxation_and_ground_state": ["r²SCAN+rVV10 single point, 3 runs (8 atoms): from 10 s (216 k-points, light settings) to 12 s (48 k-points, spin-polarised) on 4 vCPUs (AMD EPYC), summing to 33 s.", "r²SCAN+rVV10 single point, 25 runs (spin-polarised): from 8 s (8 atoms, 216 k-points, light settings) to 23 s (16 atoms, 126 k-points, light settings) on 16 vCPUs, summing to 6.3 min.", "r²SCAN+rVV10 relaxation, 4 runs (spin-polarised): from 14 s (8 atoms, 48 k-points, 5 steps) to 31 s (16 atoms, 60 k-points, 10 steps) on 16 vCPUs (AMD EPYC), summing to 80 s.", "r²SCAN+rVV10 single point with band energies, 2 runs (8 atoms, 192 k-points, spin-polarised): 17 s (bands at 21 k-points) and 24 s (bands at 97 k-points) on 16 vCPUs (AMD EPYC).", "Together these used 2.3 vCPU-hours."]}}